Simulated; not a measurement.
{"formula": "K3YSb2Se6", "space_group": "C2/m", "property": "electric field gradients and quadrupole couplings", "method": {"name": "r²SCAN+rVV10", "program": "dft", "known_error": "In our tests on 74 crystals, 83 quadrupole couplings of various elements lay typically 10% from the measured ones, and within 25% four times in five, though small ones can be far off."}, "notes": ["The gradients are for atoms at rest. Vzz is the tensor's principal value of largest size. A coupling is the size of eQVzz/h, for the isotope's tabulated quadrupole moment Q (Stone, IAEA, INDC(NDS)-0833, 2021). A site's number counts its element's sites in the structure's order.", "Spin–orbit coupling is left out, which can move the gradients at and beside Sb. In our tests it moved some heavy elements' by next to nothing, and Bi's in Bi₂Se₃ by over half.", "The remaining notes are on the crystal's structure and ground state.", "The gap in r²SCAN+rVV10 is typically 20 to 30% too narrow, by our tests."], "values": {"sites": {"K1": {"Vzz_1e21_V_per_m2": -1.45, "asymmetry": 0.12, "isotope": "39K", "quadrupole_coupling_size_MHz": 2.12, "highest_NQR_line_MHz": 1.06}, "K2": {"Vzz_1e21_V_per_m2": -1.44, "asymmetry": 0.08, "isotope": "39K", "quadrupole_coupling_size_MHz": 2.1, "highest_NQR_line_MHz": 1.05}, "Y": {"Vzz_1e21_V_per_m2": 1.92, "asymmetry": 0.04}, "Sb": {"Vzz_1e21_V_per_m2": -1.07, "asymmetry": 0.02, "Vzz_axis": "at 56° to its shortest bond (to Se)", "isotope": "121Sb", "quadrupole_coupling_size_MHz": 14.0, "highest_NQR_line_MHz": 4.2}, "Se1": {"Vzz_1e21_V_per_m2": -14.8, "asymmetry": 0.08}, "Se2": {"Vzz_1e21_V_per_m2": -14.7, "asymmetry": 0.09}}}, "structure": {"cell": {"a": 7.261, "b": 12.578, "c": 7.935, "beta": 107.77}, "sites": [["K", "2a", 0, 0, 0], ["K", "4g", 0, 0.3316, 0], ["Y", "2d", 0, 0.5, 0.5], ["Sb", "4h", 0, 0.1666, 0.5], ["Se", "4i", 0.2379, 0, 0.7091], ["Se", "8j", 0.2355, 0.334, 0.7085]], "relaxed_in": "r²SCAN+rVV10", "starting_structure": "a calculated one from the Alexandria database"}, "ground_state": {"method": "r²SCAN+rVV10", "program": "dft", "energy_above_hull_meV_per_atom": 15, "magnetic_order": "none"}, "notes_on_the_results": {"notes": ["By Löwdin's projections, Sb's p orbital along the axis of Vzz holds 0.79 electrons, and the two across it 0.77 each on average. These counts move charge from anions to cations, so they compare only between sites with like neighbours, and to about 0.03 electron. In our tests an imbalance of under 0.2 electron followed the gradient poorly."]}, "run_times": {"this_property": ["r²SCAN+rVV10 single point with electric field gradients (12 atoms, 108 k-points): 16 s on 16 vCPUs (Intel Xeon).", "r²SCAN+rVV10 single point (12 atoms, 108 k-points): 17 s on 16 vCPUs (Intel Xeon).", "Together these used 8.8 vCPU-minutes."]}}